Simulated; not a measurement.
{"formula": "Pd5CuSb", "space_group": "P4/mmm", "property": "Mössbauer parameters", "of": {"nucleus": "121Sb"}, "method": {"name": "r²SCAN", "program": "dft", "known_error": "In our tests its isomer shifts missed 16 measured ones by 0.5 mm/s on average, and its quadrupole couplings missed 83 measured ones of various elements, three of them Sb's, by 10% in the median."}, "notes": ["The parameters are for atoms at rest. Velocities are for the γ ray of 37.13 keV. The coupling is eQVzz, for the ground level's tabulated quadrupole moment Q of −543 mb (Stone, IAEA, INDC(NDS)-0833, 2021).", "The isomer shift is against InSb, from the density at the nucleus by a straight line that is fitted to the measured shifts of 16 sites. In our tests that line put InSb itself at +0.47 mm/s, and not at zero. How well it ranks similar crystals hasn't been tested.", "Spin–orbit coupling is left out, which can move the gradients at and beside Sb. In our tests it moved some heavy elements' by next to nothing, and Bi's in Bi₂Se₃ by over half."], "structure": {"cell": {"a": 3.968, "c": 7.234}, "sites": [["Pd", "1a", 0, 0, 0], ["Pd", "4i", 0, 0.5, 0.2587], ["Cu", "1c", 0.5, 0.5, 0], ["Sb", "1b", 0, 0, 0.5]], "relaxed_in": "r²SCAN", "starting_structure": "a guess, made by putting other elements into a known structure and scaling its cell"}, "values": {"sites": {"Sb": {"isomer_shift_mm_per_s": 1.59, "quadrupole_coupling_mm_per_s": 3.02, "Vzz_1e21_V_per_m2": -6.9, "asymmetry": 0, "Vzz_axis": "along c"}}}, "ground_state": {"method": "r²SCAN", "program": "dft", "energy_above_hull_meV_per_atom": 59, "magnetic_order": "none"}, "notes_on_the_results": {"notes": ["By Löwdin's projections, Sb's valence shell holds 1.54 s and 3.19 p electrons, of which the p orbital along the axis of Vzz holds 1.11 electrons, and the two across it 1.04 each on average. These counts move charge from anions to cations, so they compare only between sites with like neighbours, and to about 0.03 electron. In our tests an imbalance of under 0.2 electron followed the gradient poorly. In a few test crystals an s electron was worth about −19 mm/s of shift, and a p electron +1."]}, "run_times": {"this_property": ["r²SCAN single point with electric field gradients (7 atoms, 3,468 k-points): 19 s on 16 vCPUs (Intel Xeon).", "r²SCAN single point with electric field gradients (7 atoms, 1,536 k-points): 40 s on 4 vCPUs (Intel Xeon).", "r²SCAN single point (7 atoms, 810 k-points): 20 s on 4 vCPUs (Intel Xeon).", "Together these used 9.1 vCPU-minutes."]}}